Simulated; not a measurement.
{"formula": "Au9Zn4", "space_group": "I4/m", "property": "plasma frequency and Fermi velocity", "method": {"name": "r²SCAN", "program": "The DFT code and BoltzTraP2 26.3.1", "known_error": "In our tests on 28 metals, its plasma frequencies missed the measured ones by 13% in the median and were mostly too high, most of all in the magnets Fe and FeSn, at 1.7 and 2.6 times the measured."}, "notes": ["BoltzTraP2 interpolated the bands from 2639 irreducible k-points. The sums over the Fermi surface are at 300 K, without spin–orbit coupling. The plasma frequency is Drude's, unscreened. All electrons are taken to have one mean free path λ, which isn't calculated. Correlations that make electrons heavier are left out."], "structure": {"cell": {"a": 10.205, "c": 4.102}, "sites": [["Au", "2a", 0, 0, 0], ["Au", "8h", 0.0918, 0.3827, 0], ["Au", "8h", 0.3099, 0.5694, 0], ["Zn", "8h", 0.1345, 0.7658, 0]], "relaxed_in": "r²SCAN", "starting_structure": "a calculated one from the Open Quantum Materials Database"}, "values": {"plasma_frequency_eV": 7.49, "rms_fermi_velocity_1e5_m_per_s": 11.2, "resistivity_times_mean_free_path_1e-16_ohm_m2": 10.3, "lowest_plasma_frequency_eV": 7.29, "highest_plasma_frequency_eV": 7.87, "resistivity_times_mean_free_path_along_best_axis_1e-16_ohm_m2": 9.32, "resistivity_times_mean_free_path_along_worst_axis_1e-16_ohm_m2": 10.9}, "ground_state": {"method": "r²SCAN", "program": "dft", "energy_above_hull_meV_per_atom": 11, "magnetic_order": "none"}, "notes_on_the_results": {"notes": ["The plasma frequency is 7.29 eV in the ab plane and 7.87 along c, with a root mean square of 7.49. On their own k-mesh, these sums have 0.28 states per eV and atom at the Fermi level.", "The resistivity times λ is 10.9 × 10⁻¹⁶ Ω m² in the ab plane and 9.32 along c, with a harmonic mean of 10.3."]}, "run_times": {"this_property": ["r²SCAN single point with band energies, 13 runs (13 atoms, 320 k-points): from 10 s (bands at 56 k-points) to 52 s (bands at 320 k-points) on 16 vCPUs, summing to 5.9 min.", "BoltzTraP2, band interpolation and Boltzmann transport, 5 runs (13 atoms, 9 bands): from 16 s (56 irreducible k-points) to 45 s (2,639 irreducible k-points) on 4 vCPUs (Intel Xeon), summing to 1.9 min.", "Together these used 1.7 vCPU-hours."]}}